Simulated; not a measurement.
{"formula": "Mg2GaPN4", "space_group": "Pmn2_1", "property": "point defect", "of": {"defect": "interstitial N"}, "method": {"name": "r²SCAN supercell at one k-point, searched from several starting structures in PBEsol, corrected for its size, and set against HSE06's band edges", "program": "VASP 6.6.1, with our DFT code for the band edges and the permittivity, and pydefect 0.10.1 for the correction", "known_error": "This sort of defect wasn't checked systematically, but donors' levels deeper than 0.1 eV were 0.4 eV from measured ones on average, and anion vacancies' 0.6 eV; formation energies were 0.5 eV off for Schottky and Frenkel pairs, nearly all in halides, and a like calculation of neutral oxygen vacancies was 0.8 eV off."}, "notes": ["Charges from +1 to −3 were calculated, in a supercell of 64 atoms whose images lie 9.8 Å apart. There, at one mean-value k-point, away from Γ, VASP relaxed 16 defect structures with PBEsol, and then, with r²SCAN, the best at each charge that the defect held. A relaxation stops, often at its first step in the second functional, once it is predicted to gain under 4 meV more in the first or 8 meV in the second, and that gain is counted. One that runs out of steps may have up to 50 meV left. The size correction (after Kumagai and Oba) uses a static permittivity of 7.3 to 9.7 by axis.", "N₂ is taken as no richer than at 1000 K and 1 bar, and all else is at 0 K.", "The remaining notes are on the crystal's structure and ground state.", "The gap in r²SCAN is typically 20 to 30% too narrow, by our tests."], "caution": "Some of these results are doubtful; see the notes after them.", "structure": {"cell": {"a": 6.144, "b": 5.633, "c": 5.075}, "sites": [["Mg", "4b", 0.2479, 0.171, 0], ["Ga", "2a", 0, 0.3542, 0.4933], ["P", "2a", 0, 0.6644, 0.9904], ["N", "2a", 0, 0.3924, 0.1112], ["N", "2a", 0, 0.6553, 0.667], ["N", "4b", 0.2226, 0.8126, 0.089]], "relaxed_in": "r²SCAN", "starting_structure": "a calculated one from the Alexandria database"}, "values": {"host_band_gap_eV": 4.05, "stable_charges": null, "transition_levels": [{"charges": "+1/0", "above_valence_band_eV": null, "below_conduction_band_eV": null}, {"charges": "0/-1", "above_valence_band_eV": 2.16, "below_conduction_band_eV": 1.89}], "formation_energy_with_fermi_level_at_valence_band_top_eV": {"+1": 3.49, "0": 3.57, "-1": 5.73}, "formation_energy_with_fermi_level_in_mid_gap_eV": 3.57, "growth_for_these_energies": {"favours_the_defect": "most", "chemical_potentials_from_elements_at_0_K_eV": {"N": -1.03}, "in_equilibrium_with": ["the phases into which the crystal would decompose, in its place", "N₂ gas at 1000 K and 1 bar"]}, "opposite_growth": {"chemical_potentials_from_elements_at_0_K_eV": {"N": -1.31}, "in_equilibrium_with": ["the phases into which the crystal would decompose, in its place", "elemental Ga", "solid GaN from the Materials Project"], "adds_to_formation_energy_eV": 0.28}, "unpaired_electrons": {"+1": 0, "0": 1, "-1": 0}, "capture_of_a_carrier": {"charge_before": -1, "captures": "hole", "zero_phonon_line_eV": 2.16, "relaxation_energy_eV": 0.93, "mean_phonon_energy_meV": 84, "huang_rhys_factor": 11.0, "classical_barrier_to_nonradiative_capture_eV": 0.41, "emission_peak_if_radiative_eV": 1.23, "emission_width_at_300_K_eV": 0.68}}, "ground_state": {"method": "r²SCAN", "program": "our DFT code", "energy_above_hull_meV_per_atom": 34, "magnetic_order": "none"}, "notes_on_the_results": {"notes": ["Aligned by the mean electrostatic potential, HSE06's valence-band top lies 0.68 eV below r²SCAN's, and its conduction-band bottom 0.24 eV above r²SCAN's, whose gap is 3.13 eV with the supercell's settings. Unless it is said below, a deep level stays put while those edges move, so its depth changes by that edge's shift.", "At a charge of −1, it has 1 N at 1.50 Å and 1 Ga at 1.82 Å, and one N atom has moved 0.8 Å away from it. At a charge of 0, with one unpaired electron and 83% of the atoms' spin on two N, it has 1 N at 1.37 Å. At a charge of +1, it has 1 N at 1.26 Å.", "These energies put the crystal 34 meV per atom above its competing phases of other formulas, so it is taken as level with them, which narrows the chemical potentials' range or fixes them. From its element at 0 K, whatever else that would form, it costs 1.03 eV less.", "At a charge of −1 the defect can capture a hole from the valence-band top, which frees 2.16 eV. The atoms then move, by 1.4 amu^½ Å in mass-weighted distance, and give 0.93 eV to phonons, so the emission peaks at 1.23 eV. Of that relaxation, 0.24 eV is the correction for the cell's size, mostly for the ions' polarisation beyond it. The motion and its forces are only those within the cell. By the forces that set off that motion, the phonons' mean energy is 84 meV, and so the Huang–Rhys factor is 11. That makes the band 0.66 eV wide at half its height in the cold, and 0.68 eV at 300 K. The two states' parabolas cross 0.41 eV up, which is the classical barrier to capture without light. Any error in HSE06's gap passes into these energies. Stiff modes rule the phonons' mean energy, so the Huang–Rhys factor is a lower bound. The hole is taken from its band's edge, though by this method it first traps itself in this crystal, by perhaps 0.16 eV, which would lower the zero-phonon line by as much. In our tests in GaN, this method's emission peaks were 0.15 to 0.9 eV too low.", "A separate search, for the crystal's doping limits, found this defect lower, with a formation energy at the valence-band top of 2.93 eV at a charge of +3 and 2.52 eV at +2. So which charges are stable isn't settled, nor is any level or energy that this undercuts.", "These numbers aren't settled, and are only for information. The charges that came out stable are +1, 0 and −1. Counted from the valence-band top, the runs put the level (+1/0) at 0.08 eV.", "With the Fermi level at the valence-band top, the formation energy is 11.08 eV at a charge of −2 and 15.53 eV at −3. By these runs those charges are never stable, and in a larger cell the defect may not keep them.", "Each charge's spin was chosen at a k-point that splits degenerate levels, and in PBEsol unless another came close there, so a higher one may be the true one. Only its likeliest places were calculated, so a lower one may have been missed. Only the nearest neighbours are listed, so longer bonds may be left out. HSE06 often makes so wide a gap too narrow, by a few tenths of an eV or, in the widest, by over 2 eV, so levels may lie further from one edge or both than is given, and one just inside the true gap may be missed. The edges' error also passes into the formation energies of charged states, and of those with a shallow or localised carrier."]}, "run_times": {"this_property": ["Our DFT code, r²SCAN single point (16 atoms, 54 k-points): 19 s on 4 vCPUs (Intel Xeon Platinum 8375C).", "Our DFT code, HSE06 single point with band energies (16 atoms, 36 k-points, bands at 1 k-point): 40 s on 16 vCPUs (AMD EPYC).", "Our DFT code, r²SCAN single point with band energies (16 atoms, 108 k-points, bands at 4 k-points): 10 s on 4 vCPUs (Intel Xeon 6975P-C).", "Our DFT code, r²SCAN DFPT Γ-point phonons, permittivity and Born charges with their ground state (16 atoms, 54 k-points, further k-points of its own for the field's response): 47 s on 16 vCPUs (AMD EPYC).", "pydefect, finite-size charge corrections, 19 runs: 2 to 4 s each on 4 vCPUs (AMD EPYC), summing to 49 s.", "Its runs, timed or not, include those on the perfect crystal, and any on an element, but not those behind its hull of competing phases."]}}